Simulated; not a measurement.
{"formula": "Ag2SeO4", "space_group": "Fddd", "property": "core-level binding energy in X-ray photoemission", "of": {"line": "Ag 3d5/2"}, "method": {"name": "HSE06 without the valence electrons' spin–orbit coupling, with a core electron taken out of one atom in a supercell of 42 atoms, and the valence electrons relaxed (ΔSCF)", "program": "dft", "known_error": "In our tests without moments, this calculation in HSE06 put 15 measured lines of elements past Ti too low by 0.4 to 2.8 eV, so only differences between one element's crystals should be set against measurements."}, "notes": ["The hole leaves the supercell charged. The DFT code adds 0.62 eV for its periodic images, with the electrons' permittivity of 3.8 to 4.0 that it gives in r²SCAN.", "Counted from the valence band's top, an energy tells as much of that top as of the atom's charge, and a spectrum that is counted from the Fermi level would lie higher.", "The energies are the calculation's own, with no measured line to set their scale. In the supercell, the DFT code's search for a lower state of the electrons was off. Satellites, vibrations and surfaces are left out.", "The remaining notes are on the crystal's structure and ground state.", "r²SCAN puts Cu's and Ag's filled d levels too high, so such a compound's gap is typically 0.8 to 1.5 eV too narrow, and can close."], "caution": "The crystal's structure or ground state is in some doubt; see the notes after the results.", "structure": {"origin_choice": 2, "cell": {"a": 5.818, "b": 11.063, "c": 12.824}, "sites": [["Ag", "16f", 0.125, 0.427, 0.125], ["Se", "8a", 0.125, 0.125, 0.125], ["O", "32h", 0.0347, 0.2856, 0.4492]], "relaxed_in": "r²SCAN", "starting_structure": "a measured one from the Crystallography Open Database"}, "values": {"binding_energy_from_the_valence_band_top_eV": 364.0, "counted_from": "the valence band's top"}, "ground_state": {"method": "r²SCAN", "program": "dft", "energy_above_hull_meV_per_atom": 0, "magnetic_order": "none"}, "notes_on_the_results": {"notes": ["The same calculation in plain r²SCAN gives 367.03 eV. Part of that difference is the core's own, and alike in all of the element's crystals.", "The remaining notes are on the crystal's structure and ground state.", "Its cell's b ends 6% longer than in the measured structure from which it began, which is beyond the usual error."]}, "run_times": {"this_property": ["HSE06 single point (14 atoms, 48 k-points): 18 s on 16 vCPUs (AMD EPYC).", "r²SCAN DFPT permittivity and Born charges with their ground state (14 atoms, 192 k-points, further k-points of its own for the field's response): 51 s on 16 vCPUs (AMD EPYC).", "pydefect, image-charge correction: 2 s on 4 vCPUs (AMD EPYC).", "HSE06 ΔSCF core-level binding energy from a ground state and a spin-polarised core-hole run (42 atoms, 16 k-points): 14 min on 32 vCPUs (AMD EPYC).", "r²SCAN single point (14 atoms, 48 k-points): 11 s on 4 vCPUs (AMD EPYC).", "r²SCAN ΔSCF core-level binding energy from a ground state and a spin-polarised core-hole run (42 atoms, 16 k-points): 89 s on 16 vCPUs (AMD EPYC).", "Together these used 8.0 vCPU-hours."]}}